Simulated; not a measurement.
{"material": "amorphous AlN", "defect": "C in place of N", "method": "These results are calculated by density functional theory, in the hybrid HSE06 unless a key names another functional. The film is modelled by 6 periodic cells, with no surface, which were chosen from 12 for a low energy and a wide gap. First the learned potential PET-MAD-S 1.6 quenched them from the melt at about 100 K/ps, with springs to keep hot anions from pairing. r²SCAN then aged each by keeping whichever of over 100 local disturbances lowered it, and r²SCAN+rVV10 relaxed it to zero stress. Plain r²SCAN then relaxed its atoms once more. Each site is a random N atom of a cell. The film only relaxes about the defect, and isn't melted or annealed with it, so an impurity that was there during growth may be bonded otherwise. Our plane-wave PAW DFT code relaxed each charge at fixed volume and spin, first in r²SCAN (500 eV) from distorted starts and from the neighbouring charges' structures, and then in HSE06 (450 eV) from the best of those, at the k-point (¼, ¼, ¼), with Γ too for the band edges. Spin–orbit coupling and zero-point motion are left out. Charged cells have Kumagai and Oba's correction, and vertical levels that of Gake et al., both in our own code, with the film's dielectric constants from perturbation theory in r²SCAN, at Γ in one to three of its cells.", "known_error": "In our tests, mostly on vacancies, H and main-group guests in oxides and nitrides, a site's thermodynamic level in HSE06 moved by 0.05 eV in VASP at the same structures (root mean square), by 0.2 in a cell four times as large, and by 0.2 with 60% more starts, which moved a mean of six sites by 0.1. Most hardly moved, and a few by 1 eV or more. Those starts moved HSE06's vertical levels by 0.4 eV, and formation energies in both HSE06 and r²SCAN by 0.2, apart from two sites in Si₃N₄. Where we compared them, HSE06's gaps of such cells lay from about 1.5 eV under measured ones (SiO₂ and AlN) to about 1 over (Nb₂O₅), so whether a level near an edge is in a real film's gap isn't settled.", "check_against_measurements": "We found no measured level of an identified defect in an amorphous nitride. In HSE06, eleven vertical levels in amorphous oxides were 0.9 eV from measured absorption, photoemission and detrapping energies (root mean square), which misses our bar of 0.6, though an absorption also has the attraction that these leave out. The error in a change was 1.2 eV, against 2.1 for predicting none. HSE06's thermodynamic levels in two silicate glasses failed against redox potentials in melts: under 80% of pairs were in order, and changes were worse than predicting none. A melt compensates each charge and these cells don't, and the errors follow the defect's charge, by about 1 eV for each unit.", "definitions": "A level is the Fermi level at which two relaxed charges are equal in energy, whatever barrier lies between them. A vertical level keeps the atoms of its first charge, and has no attraction between electron and hole. Each method's edges are its own highest filled and lowest empty levels of the same cell with nothing added. They can be tail states, and they and the film's own traps can lie on the miscoordinated atoms that a fast quench leaves. U is the level at which a charge gains an electron less that at which it loses one. It is given only at sites where every carrier is on or beside the defect, so its mean needn't be the difference of the mean levels. A carrier counts as spread if under about half of it lies in a sphere of 15 atoms' volume. So small a cell can't hold a shallow, hydrogen-like state. A state with no unpaired electron is spin-restricted. Each method has its own state of each charge, which is the lowest that it found, except that one with a spread carrier has to be 0.7 eV lower to count, and one with a carrier trapped elsewhere 0.5 eV. Charges that weren't tried can be lower, as the film itself can trap further carriers. A bond is any contact within 0.45 Å of the covalent radii's sum that no third atom bridges at over 80°. Formation energies have the Fermi level at the method's own valence edge, and exchange atoms with graphite and N₂ molecules. They leave out what the glass itself gained, where undoing the defect shows a gain.", "charges_tried": ["+2", "+1", "0", "−1"], "sites": 6, "levels": [{"charges": "+2/+1", "above_valence_edge_in_hse06_ev": {"mean": 0.71, "standard_deviation": 0.47, "sites": 6}, "below_conduction_edge_in_hse06_ev": {"mean": 2.81, "standard_deviation": 0.42, "sites": 6}, "above_valence_edge_by_site_in_hse06_ev": [0.74, 0.44, 0.16, 1.55, 0.64, 0.72], "above_valence_edge_where_all_carriers_are_on_or_beside_the_defect_in_hse06_ev": {"mean": 0.76, "standard_deviation": 0.5, "sites": 5}, "above_valence_edge_in_r2scan_ev": {"mean": 0.14, "standard_deviation": 0.47, "sites": 6}, "notes_on_hse06": ["At 1 of the 6 sites a carrier lies mainly on the film's atoms beyond the defect's first neighbours at charge +2 and +1, in a trap that the film has anyway or that the defect made."]}, {"charges": "+1/0", "above_valence_edge_in_hse06_ev": {"mean": 1.43, "standard_deviation": 0.66, "sites": 6}, "below_conduction_edge_in_hse06_ev": {"mean": 2.08, "standard_deviation": 0.73, "sites": 6}, "above_valence_edge_by_site_in_hse06_ev": [0.57, 1.36, 2.23, 1.93, 1.74, 0.78], "above_valence_edge_where_all_carriers_are_on_or_beside_the_defect_in_hse06_ev": {"mean": 1.45, "standard_deviation": 0.73, "sites": 5}, "above_valence_edge_in_r2scan_ev": {"mean": 0.65, "standard_deviation": 0.63, "sites": 6}, "notes_on_hse06": ["At 1 of the 6 sites a carrier lies mainly on the film's atoms beyond the defect's first neighbours at charge +1, in a trap that the film has anyway or that the defect made."]}, {"charges": "0/−1", "above_valence_edge_in_hse06_ev": {"mean": 1.41, "standard_deviation": 0.32, "sites": 6}, "below_conduction_edge_in_hse06_ev": {"mean": 2.11, "standard_deviation": 0.34, "sites": 6}, "above_valence_edge_by_site_in_hse06_ev": [1.09, 1.25, 1.51, 1.94, 1.15, 1.51], "above_valence_edge_in_r2scan_ev": {"mean": 0.93, "standard_deviation": 0.31, "sites": 6}}, {"charges": "+2/0", "above_valence_edge_in_hse06_ev": {"mean": 1.07, "standard_deviation": 0.4, "sites": 6}, "below_conduction_edge_in_hse06_ev": {"mean": 2.45, "standard_deviation": 0.43, "sites": 6}, "above_valence_edge_by_site_in_hse06_ev": [0.65, 0.9, 1.2, 1.74, 1.19, 0.75], "above_valence_edge_where_all_carriers_are_on_or_beside_the_defect_in_hse06_ev": {"mean": 1.11, "standard_deviation": 0.43, "sites": 5}, "above_valence_edge_in_r2scan_ev": {"mean": 0.4, "standard_deviation": 0.41, "sites": 6}, "notes_on_hse06": ["At 1 of the 6 sites a carrier lies mainly on the film's atoms beyond the defect's first neighbours at charge +2, in a trap that the film has anyway or that the defect made."]}, {"charges": "+1/−1", "above_valence_edge_in_hse06_ev": {"mean": 1.42, "standard_deviation": 0.43, "sites": 6}, "below_conduction_edge_in_hse06_ev": {"mean": 2.1, "standard_deviation": 0.49, "sites": 6}, "above_valence_edge_by_site_in_hse06_ev": [0.83, 1.3, 1.87, 1.94, 1.45, 1.14], "above_valence_edge_where_all_carriers_are_on_or_beside_the_defect_in_hse06_ev": {"mean": 1.44, "standard_deviation": 0.47, "sites": 5}, "above_valence_edge_in_r2scan_ev": {"mean": 0.79, "standard_deviation": 0.41, "sites": 6}, "notes_on_hse06": ["At 1 of the 6 sites a carrier lies mainly on the film's atoms beyond the defect's first neighbours at charge +1, in a trap that the film has anyway or that the defect made."]}], "vertical_levels": [{"from_charge": "+2", "to_charge": "+1", "above_valence_edge_in_hse06_ev": {"mean": 1.77, "standard_deviation": 0.45, "sites": 5}, "below_conduction_edge_in_hse06_ev": {"mean": 1.76, "standard_deviation": 0.38, "sites": 5}, "above_valence_edge_by_site_in_hse06_ev": [1.83, null, 1.24, 2.47, 1.56, 1.73], "notes_on_hse06": ["At 1 of the 6 sites there is no value, as a carrier lay away from the defect, the orbital nearest the gap wasn't the defect's, the changed state wasn't found on it, or a calculation failed. The mean leaves such sites out."]}, {"from_charge": "+1", "to_charge": "+2", "above_valence_edge_in_hse06_ev": {"mean": -0.27, "standard_deviation": 0.5, "sites": 5}, "below_conduction_edge_in_hse06_ev": {"mean": 3.79, "standard_deviation": 0.47, "sites": 5}, "above_valence_edge_by_site_in_hse06_ev": [-0.37, null, -0.82, 0.56, -0.32, -0.39], "notes_on_hse06": ["At 4 of the 6 sites it lies within the valence band.", "At 1 of the 6 sites there is no value, as a carrier lay away from the defect, the orbital nearest the gap wasn't the defect's, the changed state wasn't found on it, or a calculation failed. The mean leaves such sites out."]}, {"from_charge": "0", "to_charge": "+1", "above_valence_edge_in_hse06_ev": {"mean": 0.1, "standard_deviation": 0.3, "sites": 2}, "below_conduction_edge_in_hse06_ev": {"mean": 3.41, "standard_deviation": 0.17, "sites": 2}, "above_valence_edge_by_site_in_hse06_ev": [null, null, -0.11, 0.31, null, null], "notes_on_hse06": ["At 4 of the 6 sites there is no value, as a carrier lay away from the defect, the orbital nearest the gap wasn't the defect's, the changed state wasn't found on it, or a calculation failed. The mean leaves such sites out.", "At 1 of the 6 sites it lies within the valence band."]}, {"from_charge": "0", "to_charge": "−1", "above_valence_edge_in_hse06_ev": {"mean": 2.44, "standard_deviation": 0.63, "sites": 6}, "below_conduction_edge_in_hse06_ev": {"mean": 1.07, "standard_deviation": 0.63, "sites": 6}, "above_valence_edge_by_site_in_hse06_ev": [1.94, 2.04, 2.64, 3.61, 2.02, 2.42], "notes_on_hse06": ["At 1 of the 6 sites it lies within the conduction band."]}, {"from_charge": "−1", "to_charge": "0", "above_valence_edge_in_hse06_ev": {"mean": 0.57, "standard_deviation": 0.21, "sites": 5}, "below_conduction_edge_in_hse06_ev": {"mean": 2.97, "standard_deviation": 0.26, "sites": 5}, "above_valence_edge_by_site_in_hse06_ev": [0.33, 0.48, 0.52, 0.88, null, 0.66], "notes_on_hse06": ["At 1 of the 6 sites there is no value, as a carrier lay away from the defect, the orbital nearest the gap wasn't the defect's, the changed state wasn't found on it, or a calculation failed. The mean leaves such sites out."]}], "u_by_charge_in_hse06_ev": {"+1": {"mean": 0.69, "standard_deviation": 0.91, "sites": 5}, "0": {"mean": -0.01, "standard_deviation": 0.65, "sites": 5}}, "states_in_hse06": [{"charge": "+2", "sites_by_where_its_carriers_lie": {"on or beside the defect": 5, "some trapped elsewhere in the film": 1}, "sites_where_it_is_the_lowest_of_the_charges_tried_somewhere_in_the_gap": 6, "sites_by_unpaired_electrons": {"1": 6}, "sites_by_element_with_most_spin": {"C": 5, "N": 1}, "sites_with_a_new_bond_between_anions": {"C–N": 5, "N–N": 1}, "the_guests_spin_and_bonds_are_of": "the 5 of these sites with no carrier elsewhere", "spin_on_the_added_C_where_the_state_has_unpaired_electrons": {"mean": 0.53, "standard_deviation": 0.13, "sites": 5}, "bonds_of_the_added_C": {"Al": {"mean_number": 3.2, "mean_length_angstrom": 2.05}, "N": {"mean_number": 1.0, "mean_length_angstrom": 1.48}}, "formation_energy_in_r2scan_ev": {"mean": 3.65, "standard_deviation": 0.94, "sites": 6}}, {"charge": "+1", "sites_by_where_its_carriers_lie": {"on or beside the defect": 5, "some trapped elsewhere in the film": 1}, "sites_where_it_is_the_lowest_of_the_charges_tried_somewhere_in_the_gap": 5, "sites_by_unpaired_electrons": {"0": 6}, "sites_with_a_new_bond_between_anions": {"C–N": 5, "N–N": 1}, "the_guests_spin_and_bonds_are_of": "the 5 of these sites with no carrier elsewhere", "bonds_of_the_added_C": {"Al": {"mean_number": 3.2, "mean_length_angstrom": 1.95}, "N": {"mean_number": 1.0, "mean_length_angstrom": 1.66}}, "formation_energy_in_r2scan_ev": {"mean": 3.79, "standard_deviation": 0.8, "sites": 6}}, {"charge": "0", "sites_by_where_its_carriers_lie": {"on or beside the defect": 6}, "sites_where_it_is_the_lowest_of_the_charges_tried_somewhere_in_the_gap": 3, "sites_by_unpaired_electrons": {"1": 6}, "sites_by_element_with_most_spin": {"C": 6}, "spin_on_the_added_C_where_the_state_has_unpaired_electrons": {"mean": 0.62, "standard_deviation": 0.1, "sites": 6}, "bonds_of_the_added_C": {"Al": {"mean_number": 4.0, "mean_length_angstrom": 1.98}}, "formation_energy_in_r2scan_ev": {"mean": 4.45, "standard_deviation": 0.35, "sites": 6}}, {"charge": "−1", "sites_where_it_is_the_lowest_of_the_charges_tried_somewhere_in_the_gap": 6, "sites_by_unpaired_electrons": {"0": 6}, "bonds_of_the_added_C": {"Al": {"mean_number": 4.2, "mean_length_angstrom": 1.93}}, "formation_energy_in_r2scan_ev": {"mean": 5.38, "standard_deviation": 0.49, "sites": 6}}], "film": {"cells": 6, "atoms_in_a_cell": {"Al": 54, "N": 54}, "atoms_of_all_its_cells_by_number_of_bonds_in_r2scan": {"Al": {"3": 6, "4": 301, "5": 17}, "N": {"3": 14, "4": 291, "5": 19}}, "density_in_r2scan_rvv10_g_per_cm3": 3.12, "static_dielectric_constant_in_r2scan": 9.81, "electronic_dielectric_constant_in_r2scan": 4.37, "gap_in_hse06_ev": 3.52, "gap_in_r2scan_ev": 2.77, "cells_found_to_trap_one_hole_stably_with_nothing_added_in_hse06": "6 of 6", "level_of_that_hole_above_valence_edge_in_hse06_ev": {"mean": 0.6, "standard_deviation": 0.09, "sites": 6}, "cells_found_to_trap_one_electron_stably_with_nothing_added_in_hse06": "5 of 6", "level_of_that_electron_above_valence_edge_in_hse06_ev": {"mean": 3.32, "standard_deviation": 0.23, "sites": 6}}, "run_times": ["a batch of r²SCAN relaxations in our DFT code, 96 runs (108 atoms): 9 to 673 s each on 16 vCPUs (AMD EPYC, Intel Xeon).", "a batch of r²SCAN single points in our DFT code, 6 runs (108 atoms): 7 to 10 s each on 16 vCPUs (AMD EPYC).", "a batch of HSE06 relaxations in our DFT code, 43 runs (2 to 108 atoms): 13 to 654 s each on 16 vCPUs (AMD EPYC).", "a batch of HSE06 single points in our DFT code, 12 runs (108 atoms): 16 to 687 s each on 16 vCPUs (AMD EPYC, Intel Xeon)."]}